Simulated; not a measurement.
{"material": "Ru₂Si on GaN(000-1)", "family": "contacts to nitride semiconductors", "design": {"semiconductor": "GaN", "face": "(000-1)", "contact": "Ru2Si"}, "name": "Ru₂Si on GaN(000-1)", "semiconductor": "GaN", "semiconductor_face": "(000-1)", "contact": "Ru2Si", "contact_structure": "Co₂Si type", "contact_space_group": "Pnma", "spin": "none, so any magnetic order is left out", "terminating_element": null, "segregated_element": null, "method": "Periodic cells of alternating semiconductor and contact, each with two interfaces and its own orientation of the contact, which takes the strain. The learned potential PET-MAD chose each cell's endings and arrangement. Our DFT code then relaxed all but the semiconductor's middle in r²SCAN (PAW, 480 eV). A barrier joins r²SCAN's Fermi level to the bulk's HSE06 band edges through the electrostatic potential in that middle, with spin–orbit coupling in the valence edge. It is the named face's, and the interface energy is the mean of that face's and the opposite one's. The interface energy is against the bulk semiconductor and the strained contact, whose strain energy is the learned potential's, at the chemical potentials given, which are in the middle of any range that is left free, and against the pure element for any added atoms. That with no reservoir has each cell at the potentials that favour it least, of those that the two crystals allow. A relaxation has settled once its forces are under 0.12 eV/Å and the next step promises under 0.03 eV, or once they are under 0.35 eV/Å and two steps have gained under 0.03 eV.", "check_against_measurements": {"summary": "This method failed its comparison with measurements on such contacts. Against published electron barriers of 13 contacts on GaN and AlN, it was 1.16 eV off (root mean square), though studies of n-type and p-type layers differ by more than that among themselves. Within one study, the difference between two contacts was 1.00 eV off, which is worse than the 0.42 eV of predicting none. AlGaN₂, BN, most compounds and interface energies are unchecked. That comparison came before the search was made to favour stoichiometric faces, and a rerun of most of its cases was still worse than predicting none. The calculated gaps of GaN and AlN are 3.15 and 5.61 eV, against a measured 3.43 (Liu et al., MRS Proceedings) and 6.02 (Physical Review B 82, 075208, 2010). So these values are this method's, and aren't known to be a real contact's.", "properties": {}}, "notes": ["with one cell, the barrier is that of the arrangement found, and another search could give a different one", "on this polar face the barrier is rough, as the potential's slope in the semiconductor's middle is followed in a straight line to the face", "every interface is clean and at 0 K; the search lets the outer 3 to 4 Å of each crystal mix, which for a reactive metal can take up most or all of the contact, as that may be only 11 Å thick", "the search is short and can miss the lowest arrangement, and the barriers have no image lowering or band bending", "the k-mesh is shifted to leave out the zone's centre, so states at a band's very edge aren't sampled; a negative barrier means that the Fermi level lies in the band, and its size is rough", "VASP supplied the band edges' small steps from the k-mesh to the true extrema, and the spin–orbit shift", "in choosing the cells, any more or less N than a stoichiometric face has was priced at whichever end of the semiconductor's range of chemical potentials favours it least", "the search could add or remove outer atoms, so the element that meets the contact needn't be the one that usually ends this face"], "electron_barrier_eV": 0.72, "hole_barrier_eV": 2.43, "hse06_band_gap_eV": 3.15, "interface_energy_J_per_m2": 1.91, "interface_energy_with_no_reservoir_J_per_m2": 2.34, "values_are": "means over the cells", "cells_without_a_result": 0, "barrier_standard_error_eV": 0.27, "barrier_standard_error_is": "from the 0.27 eV by which such a contact's cells usually scatter", "chemical_potentials_against_the_elements_eV": {"Ga": -0.65, "N": -0.65, "Ru": -0.3, "Si": -0.6}, "cells": [{"contact_face": "(100)", "contact_strains_percent": [5.3, -1.2], "area_angstrom2": 61.6, "formula": "Ga63N63Ru35Si23", "electron_barrier_eV": 0.72, "hole_barrier_eV": 2.43, "interface_energy_J_per_m2": 1.91, "rough_electron_barrier_at_the_opposite_face_eV": 1.17, "k_mesh": [4, 4, 1], "largest_force_eV_per_angstrom": 0.043, "relaxation_settled": true, "thickest_mixed_layer_angstrom": 0.0, "contact_atoms": 58, "contact_atoms_over_3.6_angstrom_from_the_semiconductors": 39, "structure_from_the_learned_potential": {"lattice_angstrom": [[6.377, 5.523, 0.0], [-7.971, 2.761, 0.0], [5.174, -0.077, 36.399]], "species": ["Si", "Si", "Ru", "Si", "Ru", "Si", "Ru", "Ru", "Ru", "Ru", "Ru", "Si", "Ru", "Si", "Si", "Si", "Ru", "Ru", "Si", "Ga", "Ga", "Ga", "N", "Ga", "Ga", "Ga", "N", "N", "N", "N", "N", "N", "Ga", "Ga", "Ga", "Ga", "Ga", "Ga", "N", "Ga", "N", "N", "N", "N", "N", "Ga", "N", "Ga", "Ga", "Ga", "Ga", "Ga", "Ga", "Ga", "N", "N", "N", "N", "N", "N", "N", "Ga", "Ga", "Ga", "Ga", "Ga", "Ga", "Ga", "N", "N", "N", "N", "N", "N", "N", "Ga", "Ga", "Ga", "Ga", "Ga", "Ga", "Ga", "N", "N", "N", "N", "N", "N", "N", "Ga", "Ga", "Ga", "Ga", "Ga", "Ga", "Ga", "N", "N", "N", "N", "N", "N", "N", "Ga", "Ga", "Ga", "Ga", "Ga", "Ga", "Ga", "N", "N", "N", "N", "N", "N", "N", "Ga", "Ga", "Ga", "Ga", "Ga", "Ga", "Ga", "N", "N", "N", "N", "N", "N", "N", "Ga", "Ga", "Ga", "Ga", "Ga", "Ga", "Ga", "N", "N", "N", "N", "N", "N", "N", "Si", "Ru", "Si", "Si", "Si", "Ru", "Si", "Si", "Ru", "Ru", "Ru", "Ru", "Ru", "Ru", "Si", "Si", "Ru", "Si", "Ru", "Ru", "Si", "Ru", "Ru", "Ru", "Ru", "Ru", "Ru", "Si", "Si", "Si", "Si", "Ru", "Ru", "Ru", "Ru", "Ru", "Ru", "Ru", "Ru"], "cartesian_positions_angstrom": [[0.633, 5.661, -15.864], [-2.588, 2.822, -15.943], [3.132, 5.938, -15.57], [-6.513, 4.196, -15.422], [-0.148, 3.295, -15.401], [-3.28, 6.822, -15.351], [-4.991, 2.502, -14.756], [-1.786, 5.127, -14.519], [-0.633, 0.755, -14.279], [2.461, 3.375, -14.33], [0.862, 5.343, -13.427], [-0.804, 7.206, -13.511], [-2.385, 2.528, -13.458], [-3.947, 4.519, -13.382], [3.335, 5.654, -13.251], [0.099, 2.94, -13.087], [-3.114, 6.759, -12.813], [-6.235, 3.791, -12.557], [-4.599, 1.893, -12.647], [0.051, 5.495, -10.871], [-1.652, 2.757, -10.867], [-1.668, 8.22, -10.842], [1.631, 6.404, -10.026], [1.556, 2.791, -10.69], [3.248, 5.456, -10.656], [-3.2, 5.505, -10.666], [-6.456, 3.671, -10.1], [-0.048, 3.684, -10.092], [-1.536, 6.409, -10.1], [-1.578, 0.935, -10.084], [3.148, 3.642, -10.002], [-3.162, 3.701, -9.996], [-4.781, 2.799, -10.441], [-0.021, 3.687, -8.13], [-1.571, 6.439, -8.125], [-1.586, 0.928, -8.121], [3.182, 3.671, -8.05], [-3.159, 3.689, -8.05], [-4.791, 2.763, -7.491], [-6.409, 3.687, -8.066], [3.206, 5.521, -7.455], [-0.0, 5.512, -7.46], [6.368, 5.511, -7.475], [1.571, 2.761, -7.468], [-3.173, 5.533, -7.459], [1.6, 6.412, -8.07], [-1.584, 2.751, -7.453], [-4.785, 2.762, -5.51], [-3.182, 5.526, -5.5], [-1.588, 2.756, -5.5], [-0.001, 5.519, -5.504], [-0.003, -0.006, -5.507], [1.586, 2.763, -5.501], [3.195, 5.525, -5.499], [-6.38, 3.68, -4.88], [3.186, 3.678, -4.878], [-3.189, 3.679, -4.88], [-1.592, 6.442, -4.871], [-1.59, 0.918, -4.87], [-0.002, 3.682, -4.868], [1.594, 6.444, -4.879], [-6.377, 3.682, -2.917], [3.188, 3.682, -2.917], [-3.188, 3.682, -2.917], [-1.594, 6.443, -2.917], [-1.594, 0.92, -2.917], [0.0, 3.682, -2.917], [1.594, 6.443, -2.917], [-4.783, 2.761, -2.277], [-3.188, 5.522, -2.277], [-1.594, 2.761, -2.277], [0.0, 5.522, -2.277], [0.0, 0.0, -2.277], [1.594, 2.761, -2.277], [3.188, 5.522, -2.277], [-4.783, 2.761, -0.32], [-3.188, 5.522, -0.32], [-1.594, 2.761, -0.32], [0.0, 5.522, -0.32], [0.0, 0.0, -0.32], [1.594, 2.761, -0.32], [3.188, 5.522, -0.32], [-6.377, 3.682, 0.32], [3.188, 3.682, 0.32], [-3.188, 3.682, 0.32], [-1.594, 6.443, 0.32], [-1.594, 0.92, 0.32], [0.0, 3.682, 0.32], [1.594, 6.443, 0.32], [-6.377, 3.682, 2.277], [3.188, 3.682, 2.277], [-3.188, 3.682, 2.277], [-1.594, 6.443, 2.277], [-1.594, 0.92, 2.277], [0.0, 3.682, 2.277], [1.594, 6.443, 2.277], [-4.783, 2.761, 2.917], [-3.188, 5.522, 2.917], [-1.594, 2.761, 2.917], [0.0, 5.522, 2.917], [0.0, 0.0, 2.917], [1.594, 2.761, 2.917], [3.188, 5.522, 2.917], [-4.774, 2.757, 4.861], [-3.192, 5.523, 4.866], [-1.592, 2.766, 4.866], [0.005, 5.521, 4.861], [-0.002, 0.006, 4.864], [1.594, 2.771, 4.859], [3.187, 5.528, 4.861], [-6.366, 3.688, 5.488], [3.182, 3.69, 5.512], [-3.188, 3.679, 5.521], [-1.589, 6.441, 5.492], [-1.603, 0.926, 5.517], [0.001, 3.684, 5.53], [1.593, 6.44, 5.528], [-6.353, 3.695, 7.414], [-1.586, 6.437, 7.424], [1.597, 6.422, 7.475], [-3.181, 3.685, 7.466], [3.173, 3.7, 7.455], [-1.622, 0.933, 7.463], [0.003, 3.685, 7.479], [0.014, 0.02, 7.997], [-3.195, 5.539, 8.049], [-0.008, 5.528, 8.15], [-4.784, 2.746, 8.111], [1.591, 2.746, 8.126], [-1.587, 2.772, 8.141], [3.181, 5.52, 8.173], [-7.943, 2.776, 9.882], [-3.214, 5.648, 9.97], [-4.774, 2.716, 10.036], [-0.082, 5.598, 10.11], [-1.557, 2.764, 10.089], [1.649, 2.733, 10.076], [3.209, 5.464, 10.17], [-1.676, 6.544, 10.655], [-3.189, 3.744, 10.579], [-1.565, 0.926, 10.667], [3.164, 3.623, 10.769], [-6.357, 3.609, 10.761], [0.065, 3.726, 10.754], [1.588, 6.41, 10.822], [-3.389, 4.092, 12.256], [5.813, 5.517, 12.365], [0.302, 3.814, 12.51], [1.569, 6.306, 12.622], [-6.244, 3.484, 12.63], [2.983, 2.852, 13.025], [-1.92, 1.782, 13.152], [-2.69, 6.251, 13.255], [-1.64, 4.084, 13.786], [-4.205, 2.682, 13.864], [3.375, 5.426, 13.998], [-0.366, 6.827, 14.048], [0.311, 2.084, 14.047], [0.925, 4.638, 14.799], [5.816, 5.454, 14.962], [2.471, 2.866, 15.38], [-2.025, 1.845, 15.575], [1.74, 6.884, 15.835], [-6.199, 3.305, 15.816], [-3.11, 6.064, 15.599], [-1.471, 4.267, 16.093], [3.083, 5.174, 16.658], [0.259, 2.65, 16.65], [-3.643, 3.459, 16.904], [-0.381, 6.264, 16.798], [5.777, 5.515, 17.33], [2.736, 2.668, 17.761], [-2.192, 1.69, 17.968], [1.057, 4.624, 17.807], [-6.152, 3.063, 18.17], [-2.837, 5.935, 18.111], [1.814, 6.887, 18.644], [-1.268, 4.021, 18.518], [3.733, 4.847, 19.264], [0.411, 1.94, 19.131], [-3.811, 3.941, 19.473], [-0.862, 6.606, 19.397], [-2.183, 1.846, 20.287], [1.071, 4.57, 20.148]]}, "structure_relaxed_in_r2scan": {"lattice_angstrom": [[6.377, 5.523, 0.0], [-7.971, 2.761, 0.0], [5.273, -0.182, 36.424]], "species": ["Si", "Si", "Ru", "Si", "Ru", "Si", "Ru", "Ru", "Ru", "Ru", "Ru", "Si", "Ru", "Si", "Si", "Si", "Ru", "Ru", "Si", "Ga", "Ga", "Ga", "N", "Ga", "Ga", "Ga", "N", "N", "N", "N", "N", "N", "Ga", "Ga", "Ga", "Ga", "Ga", "Ga", "N", "Ga", "N", "N", "N", "N", "N", "Ga", "N", "Ga", "Ga", "Ga", "Ga", "Ga", "Ga", "Ga", "N", "N", "N", "N", "N", "N", "N", "Ga", "Ga", "Ga", "Ga", "Ga", "Ga", "Ga", "N", "N", "N", "N", "N", "N", "N", "Ga", "Ga", "Ga", "Ga", "Ga", "Ga", "Ga", "N", "N", "N", "N", "N", "N", "N", "Ga", "Ga", "Ga", "Ga", "Ga", "Ga", "Ga", "N", "N", "N", "N", "N", "N", "N", "Ga", "Ga", "Ga", "Ga", "Ga", "Ga", "Ga", "N", "N", "N", "N", "N", "N", "N", "Ga", "Ga", "Ga", "Ga", "Ga", "Ga", "Ga", "N", "N", "N", "N", "N", "N", "N", "Ga", "Ga", "Ga", "Ga", "Ga", "Ga", "Ga", "N", "N", "N", "N", "N", "N", "N", "Si", "Ru", "Si", "Si", "Si", "Ru", "Si", "Si", "Ru", "Ru", "Ru", "Ru", "Ru", "Ru", "Si", "Si", "Ru", "Si", "Ru", "Ru", "Si", "Ru", "Ru", "Ru", "Ru", "Ru", "Ru", "Si", "Si", "Si", "Si", "Ru", "Ru", "Ru", "Ru", "Ru", "Ru", "Ru", "Ru"], "cartesian_positions_angstrom": [[0.542, 5.737, -15.926], [-2.689, 2.943, -15.96], [3.062, 6.034, -15.54], [-6.554, 4.275, -15.385], [-0.174, 3.314, -15.532], [-3.346, 6.865, -15.388], [-5.054, 2.604, -14.705], [-1.868, 5.149, -14.519], [-0.706, 0.835, -14.3], [2.395, 3.489, -14.322], [0.782, 5.454, -13.486], [-0.888, 7.258, -13.553], [-2.452, 2.604, -13.496], [-4.026, 4.616, -13.435], [3.258, 5.702, -13.225], [0.054, 3.021, -13.182], [-3.173, 6.85, -12.852], [-6.329, 3.859, -12.566], [-4.641, 1.946, -12.627], [0.065, 5.498, -10.92], [-1.657, 2.747, -10.894], [-1.668, 8.196, -10.831], [1.649, 6.383, -10.023], [1.556, 2.796, -10.66], [3.278, 5.434, -10.692], [-3.196, 5.515, -10.722], [-6.448, 3.668, -10.093], [-0.054, 3.685, -10.103], [-1.53, 6.392, -10.089], [-1.566, 0.934, -10.072], [3.155, 3.631, -9.986], [-3.165, 3.704, -10.011], [-4.777, 2.78, -10.445], [-0.023, 3.689, -8.149], [-1.565, 6.431, -8.14], [-1.581, 0.93, -8.13], [3.189, 3.671, -8.056], [-3.156, 3.695, -8.076], [-4.788, 2.763, -7.488], [-6.407, 3.688, -8.075], [3.214, 5.52, -7.446], [0.007, 5.51, -7.454], [6.374, 5.508, -7.471], [1.571, 2.761, -7.462], [-3.167, 5.532, -7.45], [1.609, 6.406, -8.083], [-1.584, 2.755, -7.45], [-4.782, 2.76, -5.517], [-3.179, 5.524, -5.504], [-1.586, 2.757, -5.507], [0.002, 5.517, -5.509], [0.0, -0.008, -5.514], [1.586, 2.761, -5.506], [3.199, 5.523, -5.502], [-6.376, 3.679, -4.874], [3.188, 3.677, -4.87], [-3.187, 3.678, -4.872], [-1.588, 6.442, -4.864], [-1.586, 0.918, -4.864], [0.001, 3.682, -4.861], [1.598, 6.443, -4.872], [-6.377, 3.682, -2.917], [3.188, 3.682, -2.917], [-3.188, 3.682, -2.917], [-1.594, 6.443, -2.917], [-1.594, 0.92, -2.917], [0.0, 3.682, -2.917], [1.594, 6.443, -2.917], [-4.783, 2.761, -2.277], [-3.188, 5.522, -2.277], [-1.594, 2.761, -2.277], [0.0, 5.522, -2.277], [0.0, 0.0, -2.277], [1.594, 2.761, -2.277], [3.188, 5.522, -2.277], [-4.783, 2.761, -0.32], [-3.188, 5.522, -0.32], [-1.594, 2.761, -0.32], [0.0, 5.522, -0.32], [0.0, 0.0, -0.32], [1.594, 2.761, -0.32], [3.188, 5.522, -0.32], [-6.377, 3.682, 0.32], [3.188, 3.682, 0.32], [-3.188, 3.682, 0.32], [-1.594, 6.443, 0.32], [-1.594, 0.92, 0.32], [0.0, 3.682, 0.32], [1.594, 6.443, 0.32], [-6.377, 3.682, 2.277], [3.188, 3.682, 2.277], [-3.188, 3.682, 2.277], [-1.594, 6.443, 2.277], [-1.594, 0.92, 2.277], [0.0, 3.682, 2.277], [1.594, 6.443, 2.277], [-4.783, 2.761, 2.917], [-3.188, 5.522, 2.917], [-1.594, 2.761, 2.917], [0.0, 5.522, 2.917], [0.0, 0.0, 2.917], [1.594, 2.761, 2.917], [3.188, 5.522, 2.917], [-4.775, 2.754, 4.864], [-3.194, 5.52, 4.872], [-1.594, 2.763, 4.87], [0.002, 5.518, 4.866], [-0.002, 0.003, 4.872], [1.593, 2.768, 4.862], [3.186, 5.525, 4.868], [-6.363, 3.687, 5.484], [3.18, 3.687, 5.508], [-3.188, 3.676, 5.517], [-1.591, 6.439, 5.489], [-1.603, 0.926, 5.513], [0.0, 3.681, 5.525], [1.591, 6.439, 5.522], [-6.349, 3.694, 7.419], [-1.588, 6.433, 7.432], [1.594, 6.422, 7.478], [-3.183, 3.68, 7.473], [3.168, 3.691, 7.461], [-1.619, 0.933, 7.47], [0.002, 3.68, 7.484], [0.02, 0.019, 7.978], [-3.199, 5.533, 8.041], [-0.006, 5.522, 8.136], [-4.781, 2.744, 8.116], [1.587, 2.742, 8.126], [-1.589, 2.773, 8.145], [3.179, 5.516, 8.149], [-7.934, 2.769, 9.874], [-3.215, 5.633, 9.979], [-4.776, 2.719, 10.056], [-0.08, 5.587, 10.107], [-1.565, 2.766, 10.11], [1.63, 2.728, 10.098], [3.2, 5.454, 10.151], [-1.669, 6.543, 10.604], [-3.196, 3.745, 10.601], [-1.559, 0.906, 10.604], [3.16, 3.617, 10.74], [-6.361, 3.608, 10.76], [0.054, 3.727, 10.773], [1.59, 6.405, 10.798], [-3.41, 4.072, 12.301], [5.739, 5.58, 12.346], [0.3, 3.876, 12.551], [1.565, 6.274, 12.606], [-6.292, 3.465, 12.652], [2.987, 2.907, 13.006], [-1.934, 1.816, 13.208], [-2.678, 6.292, 13.278], [-1.652, 4.096, 13.82], [-4.224, 2.627, 13.846], [3.362, 5.434, 14.014], [-0.397, 6.783, 14.006], [0.307, 2.106, 14.08], [0.921, 4.632, 14.95], [5.864, 5.465, 15.004], [2.471, 2.875, 15.426], [-2.013, 1.83, 15.584], [1.734, 6.851, 15.888], [-6.196, 3.294, 15.824], [-3.072, 6.079, 15.625], [-1.436, 4.26, 16.146], [3.135, 5.158, 16.697], [0.244, 2.592, 16.709], [-3.631, 3.439, 16.91], [-0.415, 6.29, 16.815], [5.773, 5.51, 17.395], [2.726, 2.679, 17.797], [-2.172, 1.732, 17.979], [1.048, 4.623, 17.777], [-6.153, 3.085, 18.208], [-2.839, 5.964, 18.188], [1.835, 6.871, 18.62], [-1.299, 4.065, 18.573], [3.713, 4.849, 19.29], [0.404, 1.947, 19.183], [-3.875, 3.874, 19.459], [-0.773, 6.623, 19.41], [-2.171, 1.848, 20.303], [1.061, 4.563, 20.146]]}}], "notes_on_the_results": {"notes": ["the search could add or remove atoms at the chemical potentials given, as if from a reservoir, and the interface energy includes what that gained; had the two crystals been their only source, with pure elements left over, the same cells would give 2.34 J/m², or less if those elements reacted in turn"]}, "run_times": ["structure search with the learned potential PET-MAD, 2 runs (184 to 211 atoms): 1,019 to 1,413 s each on 16 vCPUs (AMD EPYC).", "r²SCAN relaxation in our DFT code (184 atoms): 337 s on 16 vCPUs (AMD EPYC).", "r²SCAN single point in our DFT code (184 atoms): 1,683 s on 16 vCPUs (AMD EPYC)."]}